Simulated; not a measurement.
{"material": "amorphous Si₅₂H₂₅C₂₃ at 2.187 g/cm³", "nominal_atomic_percent": {"C": 23.0, "H": 25.0, "Si": 52.0}, "how_its_cells_were_made": "Learned potentials (NEPs) cooled 6 melts of about 120 atoms (starting temperature 2800 to 3100 K) at 6.1 to 27 K/ps, at the stated density. Of several coolings of each, the amorphous one of lowest energy was annealed by the learned potential PET-MAD. The amorphous ones were 1 from NEP89 and 5 from the NEP fitted to PBEsol. VASP, in r²SCAN+rVV10 without spin, then relaxed each glass's atoms at 0 K. Springs hindered gas molecules from forming while it was hot. The density is an input. So fast a quench leaves far more dangling bonds than a real film has, and the composition may really crystallise or unmix.", "remarks": ["Some of these results are doubtful; see the notes after them."], "cell": "Number 3 of 6. One cell's values scatter about the glass's.", "atoms_in_the_cell": {"C": 28, "H": 30, "Si": 63}, "structure": {"method": "A learned potential's quench, last relaxed in r²SCAN+rVV10 by our DFT code.", "cubic_cell_side_angstrom": 11.749, "positions_angstrom": {"C": [[9.6, 7.56, 5.77], [4.87, 7.65, 8.41], [7.0, 9.18, 10.05], [4.85, 7.51, 11.49], [5.21, 2.28, 4.1], [6.94, 0.24, 5.96], [7.3, 5.85, 7.16], [4.12, 8.09, 5.65], [8.42, 9.66, 4.08], [6.49, 11.7, 2.69], [7.02, 6.14, 1.39], [9.3, 7.58, 11.47], [9.57, 10.6, 6.58], [4.99, 10.72, 11.63], [2.6, 9.52, 3.88], [3.81, 1.05, 2.15], [9.2, 7.27, 8.6], [4.22, 11.72, 5.29], [4.15, 7.61, 2.58], [7.02, 8.89, 6.83], [7.04, 6.17, 9.95], [6.91, 6.93, 4.34], [2.42, 9.16, 0.79], [4.93, 10.86, 8.43], [6.91, 8.77, 1.58], [11.32, 9.5, 4.3], [9.69, 7.27, 2.66], [5.71, 9.6, 4.24]], "H": [[6.36, 2.24, 1.48], [4.57, 3.85, 1.83], [10.91, 10.96, 8.97], [5.12, 2.68, 11.53], [5.26, 4.77, 11.54], [2.22, 9.89, 8.17], [3.66, 2.93, 7.96], [3.07, 4.58, 11.46], [6.06, 2.97, 8.4], [1.95, 4.18, 9.33], [8.04, 4.07, 0.09], [0.59, 2.48, 8.25], [11.66, 8.9, 7.03], [3.9, 4.43, 5.11], [10.65, 9.65, 10.24], [5.02, 4.97, 8.53], [3.3, 6.07, 9.8], [11.48, 0.69, 1.81], [1.33, 10.88, 5.84], [11.59, 1.76, 11.28], [3.37, 5.84, 7.02], [11.4, 0.91, 5.74], [1.06, 11.72, 3.63], [7.16, 2.51, 10.63], [1.9, 3.57, 4.65], [2.55, 0.46, 8.64], [2.19, 7.79, 7.64], [2.83, 8.44, 9.94], [2.47, 6.29, 0.69], [2.27, 1.88, 4.36]], "Si": [[3.38, 7.45, 0.91], [11.29, 3.47, 2.26], [6.96, 9.94, 3.03], [11.04, 6.42, 6.15], [7.65, 1.09, 1.87], [10.24, 5.57, 1.83], [11.01, 3.13, 8.05], [0.64, 6.75, 10.22], [6.98, 5.28, 5.37], [10.59, 9.16, 6.0], [11.41, 8.08, 3.03], [5.96, 8.22, 5.35], [4.1, 9.91, 4.93], [5.22, 0.31, 6.91], [8.35, 7.58, 1.29], [8.91, 0.27, 0.05], [8.23, 1.62, 6.15], [3.07, 10.83, 8.94], [3.05, 7.7, 4.15], [5.54, 11.74, 10.07], [10.43, 5.99, 11.3], [2.68, 0.97, 0.63], [10.95, 8.46, 11.06], [0.94, 6.54, 4.35], [5.93, 9.19, 8.38], [10.73, 4.12, 5.92], [8.26, 7.49, 7.05], [3.9, 7.42, 9.93], [9.9, 4.12, 9.91], [9.58, 11.2, 8.34], [7.84, 10.29, 5.85], [9.96, 10.62, 3.63], [3.05, 10.56, 11.39], [11.0, 6.96, 8.48], [3.56, 1.24, 4.09], [8.62, 3.62, 4.99], [8.36, 5.5, 8.77], [4.11, 1.91, 10.73], [10.76, 11.17, 1.44], [5.93, 6.13, 8.44], [4.91, 11.31, 1.7], [5.0, 2.6, 7.41], [4.96, 2.5, 2.31], [8.14, 7.71, 10.05], [10.04, 0.34, 5.47], [6.05, 7.27, 2.6], [8.68, 7.74, 4.18], [5.91, 0.46, 4.43], [0.62, 4.18, 4.23], [0.85, 2.51, 0.35], [6.05, 6.02, 11.53], [3.53, 7.32, 7.17], [9.18, 1.7, 8.24], [8.61, 2.24, 10.42], [1.15, 10.46, 4.42], [3.54, 9.49, 2.33], [2.39, 3.57, 10.61], [5.94, 9.06, 11.67], [5.19, 3.7, 5.32], [7.84, 10.89, 10.02], [8.94, 2.88, 2.77], [0.51, 9.19, 1.1], [8.13, 4.66, 1.46]]}}, "density": {"method": "It's an input.", "g_per_cm3": 2.19}, "pressure": {"method": "The static pressure at that density, in r²SCAN+rVV10 by our DFT code.", "known_error": "It was within 1.5 GPa of VASP's in 19 films. It depends on the quench, and isn't a prediction of a deposited film's stress.", "gpa": -0.2}, "thermal_conductivity": {"method": "Calculated by the harmonic theory of Allen and Feldman, in r²SCAN+rVV10 without spin, by our plane-wave PAW DFT code. That relaxed the cell's atoms again at its volume, to 0.003 eV/Å, and found its force constants by perturbation theory, at 500 eV and the k-point (¼, ¼, ¼). They were interpolated to 4×4×4 wavevectors, with the long-ranged forces of the Born charges. A mode's diffusivity sums its couplings to the others by the heat flux, and we gave that sum's delta function a Gaussian's standard deviation of 1.4 meV, which is four spacings of the lower half of the modes. The modes have Bose–Einstein statistics, and the structure is frozen at every temperature. Anharmonicity, the long free paths of sound waves, any electrons' heat and a film's interfaces are left out.", "known_error": "It failed its check, and can read far too low. For 17 films of silicon nitride, silicon and carbon at room temperature, it gave a median 0.7 of the measured value, and 0.4 to 1.0 for eight in ten. It told them apart no better than one constant does. Hydrogenated silicon came out at a third of the measured value, and a bulk diamond-like carbon at under a tenth. Three carbon films read 0.8 to 1.5 at room temperature, and 0.4 to 0.9 at 100 K.", "cautions": ["Some of these results are doubtful; see the notes after them."], "at_300_k_w_per_m_k": 0.653, "along_x_y_and_z_at_300_k_w_per_m_k": [0.518, 0.524, 0.916], "by_temperature_w_per_m_k": {"100 K": 0.314, "150 K": 0.449, "200 K": 0.542, "250 K": 0.607, "300 K": 0.653, "400 K": 0.711, "500 K": 0.743, "600 K": 0.763}, "notes_on_the_results": {"cautions": ["In this cell, halving or doubling the Gaussian changes the value at 100 K by 13%."]}}, "dielectric_response": {"method": "Perturbation theory in r²SCAN+rVV10 by our DFT code, on a shifted 2×2×2 mesh, with the ions' part from the harmonic modes at Γ. One soft mode can dominate that part in a cell.", "known_error": "These weren't checked against measurements, and defect levels in a quenched cell's gap can inflate them. In 16 cells the electronic constant was a median 7% above that of a method in VASP, and the static one 11%.", "electronic_dielectric_constant": 7.79, "static_dielectric_constant": 10.5, "mean_born_charges_e": {"C": -2.67, "H": -0.56, "Si": 1.45}}, "notes_on_the_results": {"remarks": ["The cells together hold free molecules, which a real film might lose: 1 CH4."]}, "run_times": ["r²SCAN+rVV10 relaxation, perturbation theory with a field and Allen–Feldman sums in our DFT code (121 atoms): 913 s on 16 vCPUs (AMD EPYC)."]}